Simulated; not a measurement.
{"formula": "RbCe2CuS4", "space_group": "Cmcm", "property": "altermagnetism and spin splitting", "method": {"name": "r²SCAN+rVV10", "program": "dft", "known_error": "Its classing of a given order agreed with a second analysis for all 137 antiferromagnets in our tests, so it is as sure as the calculated order and structure."}, "notes": ["These values belong to the calculated collinear order, which may well not be the real one, and another order would have others.", "The remaining notes are on the crystal's structure and ground state.", "r²SCAN leaves the 4f electron of trivalent Ce at the Fermi level, which can make an insulator a metal. A partly filled 4f shell has several states in r²SCAN, and a calculation can end in one that is up to 0.1 eV per atom above the lowest.", "Beside the open 4f shell of trivalent Ce, Eu or Yb, the gap in r²SCAN+rVV10 usually opens at the 4f levels, and was 4 to 8 times too narrow in our tests on five oxides.", "r²SCAN+rVV10 can choose the wrong magnetic order, or give one to a crystal that really has none."], "caution": "Some of these results are doubtful; see the notes after them.", "structure": {"cell": {"a": 4.105, "b": 14.133, "c": 13.992}, "sites": [["Rb", "4c", 0, 0.1044, 0.25], ["Ce", "8f", 0, 0.3654, 0.0601], ["Cu", "4c", 0, 0.8342, 0.25], ["S", "4a", 0, 0, 0], ["S", "4c", 0, 0.4222, 0.25], ["S", "8f", 0, 0.2606, 0.6144]], "relaxed_in": "r²SCAN+rVV10", "starting_structure": "a calculated one, made by putting other elements into a structure from the Materials Project or the Crystallography Open Database and relaxing it with the learned potential PET-OMat"}, "values": {"is_altermagnet": false, "largest_spin_moment_within_a_sphere_μB": 0.99, "best_other_order_less_best_altermagnet_meV_per_magnetic_atom": -0.6}, "ground_state": {"method": "r²SCAN+rVV10", "program": "dft", "energy_above_hull_meV_per_atom": 0, "magnetic_order": "antiferromagnetic", "kind_of_order_is_decided_in_this_method": false}, "notes_on_the_results": {"notes": ["In the calculated order, spins are parallel out to 4.11 Å, and opposed in all of the Ce–Ce pairs at 4.16 Å and in none at 4.21 Å. The real crystal's pattern can be another.", "It isn't an altermagnet, since a translation takes one spin's atoms to the other's, which makes the two spins' bands the same at every k-point. Of the orders that were searched, the best altermagnet lies within 1 meV per Ce of it, which is too close to rank. That compares the best order of each sort on the structure and k-points of the search's rougher runs, and so leaves out what each gains by relaxing.", "The remaining notes are on the crystal's structure and ground state.", "The magnetic order is undecided, since the lowest states are too close to rank with confidence.", "The gap depends on the order: in r²SCAN+rVV10 and on the same k-points, another state, with a net moment of 1.0 μB per formula unit, has a gap that is 0.09 eV narrower."]}}